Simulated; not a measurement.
{"title": "B₂H₆(g) → BH₃* + BH₃(g), at the two atoms of one dimer (bare Si and bare Sb) on otherwise H-covered Si(001)-2×1", "sort": "dissociative adsorption", "process": "epitaxy on Si from the vapour, or its doping, pretreatment or contamination", "equation": "B₂H₆(g) → BH₃* + BH₃(g)", "surface": "H-covered Si(001)-2×1: rows of dimers, eight to a cell. Each dangling bond bears H, except at the reacting site. The site is the two atoms of one dimer (Si and Sb), which are bare. What it costs to uncover a site isn't counted. In the equation, * marks a group on the surface.", "molecules": ["diborane"], "series": [{"series": "dissociative adsorption, as the site's atoms change (reaction: B₂H₆(g) → BH₃* + BH₃(g); crystal: Si; face: (001)-2×1; cover of the other sites: H; site: the two atoms of one dimer)", "what_changes": "the site's atoms", "here": "at the two atoms of one dimer (bare Si and bare Sb)"}, {"series": "dissociative adsorption, as the reaction changes (crystal: Si; face: (001)-2×1; cover of the other sites: H; at the two atoms of one dimer (bare Si and bare Sb))", "what_changes": "the reaction", "here": "B₂H₆(g) → BH₃* + BH₃(g)"}], "method": {"slab": "The slab has 7 atomic layers, and was built at the bulk's r²SCAN+rVV10 lattice constants. Its lowest two layers are held, as is the underside's ending of H. The top's reconstruction and cover were chosen, and weren't tested against others. For this record DFT relaxed all but the 64 held atoms of the slab's 158 (Si₁₁₁SbH₄₆), in a periodic cell of 15.37 by 15.37 Å at 90° (2.36 nm²) that is 27.5 Å high.", "dft": "Plane-wave PAW DFT in our DFT code, with a cutoff of 510 eV (around which the plane waves fade out), the single k-point (0.25, 0.25), Gaussian smearing of 0.02 eV and a dipole correction. Each gas is one molecule in a box, at the same cutoff. Structures were converged on r²SCAN+rVV10's own forces, to 0.03 eV/Å unless a doubt says otherwise, by our optimiser, in which a learned potential only chooses the next point. Each energy is then a single point with a search for lower electronic states, magnetic ones included. The values in HSE06-D3(BJ), rev-vdW-DF2 and RPBE are such single points on r²SCAN+rVV10's structures, and not those methods' own minima or saddles. RPBE has no dispersion term, so can put a state that dispersion binds, as it does a large adsorbed molecule, far too high.", "search": "Paths were searched with the potential PET-MAD (PET-MAD-S 1.6, learned from r²SCAN without spin), with D3(BJ) added. From 2 choices of reacting atoms it relaxed 104 poses with the bonds half made, tried to climb from 19 of them to saddles, and drove the bonds from 26 other starts, and found 6 paths, repeats included. The choices were of these sorts: one BH₃ stays on the Si atom; one BH₃ stays on the Sb atom. 4 of the lowest paths were then tried in DFT. The record gives one that runs downhill from the gas if there is one, and otherwise the lowest, preferring those without side reactions. A lower path, or another reaction altogether, may exist. Any barrier between the gas and the path's start wasn't searched for in DFT.", "zero_point_terms": "They are harmonic, from the vibrations of 12 atoms at and around the reacting bonds, with all the others held. Each is for r²SCAN+rVV10's own states, and needn't suit a method whose value is between others.", "warnings": "The optimiser's points go through the program's interface for dynamics, which can warn of a trajectory's energy whenever the search jumps to an unrelated structure. A real change of electronic state at a given structure shows against its single point, and is then listed as a doubt."}, "known_errors": ["This sort of step missed our check against measurements. Against 3 measured activation energies of hydrides' and HCl's sticking on Si(001) and Ge(001), with zero-point terms added and the lowest of our mechanisms for each, r²SCAN+rVV10 was off by 0.33 eV on average (98% of their mean size), and too low in each. On the same structures the error was 0.26 eV (77%) in HSE06-D3(BJ), 0.21 eV (62%) in rev-vdW-DF2, 0.19 eV (57%) in RPBE. An apparent activation energy of sticking is only a rough measure of the saddle's energy from the gas.", "In 94 random steps of this kind, a second search with two to four times the tries found a path more than 0.1 eV lower, or one with no barrier, in 6, where barriers averaged 1.0 eV. Six slower ones hadn't ended, and neither search can find a mechanism that wasn't among its routes.", "On our structures, mostly of non-metals, VASP's single points repeated 133 of r²SCAN+rVV10's barriers to 0.008 eV on average (1% of their mean size), and 159 reaction energies to 0.012 eV (1%). A finer k-mesh moved such values by under 0.01 eV on average (under 1%), and by 0.17 eV at most.", "Energies are electronic ones, extrapolated to no smearing, with no zero-point, thermal or entropy terms and no spin–orbit coupling. They hold for this slab and coverage, and the slab's size wasn't varied for this case."], "doubts": ["Some of these results are doubtful; see the notes after them."], "reacting_bonds": {"site_and_mechanism": "one BH₃ stays on the Si atom", "bonds_to_form": ["B159–Si11"], "bonds_to_break": ["B159–B160", "B159–H161", "B160–H162"]}, "outcome": "No saddle was found. The atoms were dragged into the product's bonding, and fell out of it when they were let go. So as far as it was followed, the step needs only the rise to the products apart. The rest of the way to the gas wasn't calculated.", "values": [{"quantity": "rise with no saddle, with further reactions", "definition": "The energy of the products apart less that of the path's start. r²SCAN+rVV10 found no saddle on the way. The other methods didn't test for one. It isn't that of the equation as written, since other bonds have changed too (in the surface after the step, Sb12–Si39 and Sb12–Si43 parted; in the path's start, Sb12–Si39 and Sb12–Si43 parted).", "eV": {"r²SCAN+rVV10": 1.37, "HSE06-D3(BJ)": 1.51, "rev-vdW-DF2": 1.28, "RPBE": 1.22}, "agreement": "The slab's 3 methods with dispersion span 0.23 eV, or 17% of r²SCAN+rVV10's value.", "zero_point_term_to_add_eV": {"r²SCAN+rVV10": -0.3}}, {"quantity": "largest rise, with further reactions", "definition": "Each method's own largest rise from one state to a later one, between the reactants and the products, among the states that it calculated. In r²SCAN+rVV10 it's from the path's start to the products apart. It isn't that of the equation as written, since other bonds have changed too (in the surface after the step, Sb12–Si39 and Sb12–Si43 parted; in the path's start, Sb12–Si39 and Sb12–Si43 parted).", "eV": {"r²SCAN+rVV10": 1.37, "HSE06-D3(BJ)": 1.51, "rev-vdW-DF2": 1.28, "RPBE": 1.29}, "agreement": "The slab's 3 methods with dispersion span 0.23 eV, or 17% of r²SCAN+rVV10's value.", "zero_point_term_to_add_eV": {"r²SCAN+rVV10": -0.3}}, {"quantity": "reaction energy, with further reactions", "definition": "The energy of the products apart less that of the reactants apart. It's negative where the step releases energy. The surface after was relaxed from this path's end, and may not be in its lowest form. It isn't that of the equation as written, since other bonds have changed too (in the surface after the step, Sb12–Si39 and Sb12–Si43 parted; in the surface before the step, Sb12–Si39 and Sb12–Si43 parted).", "eV": {"r²SCAN+rVV10": 1.19, "HSE06-D3(BJ)": 1.25, "rev-vdW-DF2": 1.07, "RPBE": 1.29}, "agreement": "The slab's 3 methods with dispersion agree on the sign, and span 0.18 eV, or 15% of r²SCAN+rVV10's value. RPBE, without dispersion, has the same sign as r²SCAN+rVV10.", "zero_point_term_to_add_eV": {"r²SCAN+rVV10": -0.27}}], "states": {"about": "All of these are r²SCAN+rVV10's, unless a key names another method. An atom's number is its place in the cell, and a bonded neighbour is any atom within about 1.3 times the sum of the covalent radii, which at a saddle can be a mere contact. Energies count from the surface before the step, with any arriving gas far away. Stiff vibrations are the harmonic ones above 1300 cm⁻¹, of the atoms around the reacting bonds alone. Bader's charges are left out where their basins were doubtful, and on a slab with covalent bonds between like atoms, where their signs can mislead. Löwdin's are on another scale, and are too positive by the electrons that their orbitals miss, as their mean shows. Atoms' moments are Hirshfeld's. A slab's gap and edges are those of the whole thin slab at its k-points, surface states and underside included, so they aren't the material's own. Those points omit Γ, so they can overstate even the slab's gap, and serve only to compare states. Where a molecule has no bound empty level, its LUMO is a state of its box. The dipole is the whole cell's, and is positive where its positive end is on top.", "in_order": [{"state": "the surface before the step", "is": "a minimum", "bonded_neighbours_Å": {"Si11": "Si27 2.34, Si23 2.34, Sb12 2.66"}, "loewdin_charges_e": {"Si11": 0.02, "mean of all atoms": 0.04}, "moments_muB": {"cell": 1.0, "Si11": 0.61}, "gap_eV": {"r²SCAN+rVV10": 1.26, "HSE06-D3(BJ)": 1.57}, "band_edges_from_the_vacuum_eV": {"r²SCAN+rVV10": {"highest_filled": -5.11, "lowest_empty": -3.85}, "HSE06-D3(BJ)": {"highest_filled": -5.28, "lowest_empty": -3.71}}, "dipole_e_Å": 0.17}, {"state": "the arriving gas", "is": "a molecule of B₂H₆", "lengths_Å": {"B159–B160": 1.75, "B159–H161": 1.31, "B160–H162": 1.31}, "stiff_vibrations_per_cm": [1711, 1884, 2027, 2189, 2600, 2614, 2691, 2706], "bonded_neighbours_Å": {"B159": "H163 1.19, H164 1.19, H162 1.31, H161 1.31, B160 1.75", "B160": "H166 1.19, H165 1.19, H161 1.31, H162 1.31, B159 1.75", "H161": "B160 1.31, B159 1.31", "H162": "B159 1.31, B160 1.31"}, "loewdin_charges_e": {"B159": -0.15, "B160": -0.15, "H161": 0.21, "H162": 0.21, "mean of all atoms": 0.05}, "homo_lumo_gap_eV": {"r²SCAN+rVV10": 6.54, "HSE06-D3(BJ)": 7.48}}, {"state": "the path's start", "is": "a minimum", "energy_eV": -0.18, "lengths_Å": {"B159–Si11": 3.3, "B159–B160": 1.76, "B159–H161": 1.33, "B160–H162": 1.32}, "stiff_vibrations_per_cm": [1682, 1842, 2015, 2168, 2587, 2604, 2674, 2692], "bonded_neighbours_Å": {"Si11": "Si27 2.34, Si23 2.34, Sb12 2.65", "B159": "H163 1.19, H164 1.19, H162 1.32, H161 1.33, B160 1.76", "B160": "H165 1.19, H166 1.19, H161 1.31, H162 1.32, B159 1.76", "H161": "B160 1.31, B159 1.33", "H162": "B159 1.32, B160 1.32"}, "loewdin_charges_e": {"Si11": 0.04, "B159": -0.19, "B160": -0.18, "H161": 0.22, "H162": 0.2, "mean of all atoms": 0.04}, "moments_muB": {"cell": 1.0, "Si11": 0.53}, "gap_eV": {"r²SCAN+rVV10": 1.19, "HSE06-D3(BJ)": 1.5}, "dipole_e_Å": 0.16}, {"state": "the path's end", "is": "no minimum, but the point to which the atoms were dragged", "energy_eV": 1.1, "lengths_Å": {"B159–Si11": 2.17, "B159–B160": 3.54, "B159–H161": 3.79, "B160–H162": 3.68}}, {"state": "the surface after the step", "is": "a minimum", "lengths_Å": {"B159–Si11": 2.17}, "stiff_vibrations_per_cm": [2453, 2551, 2559], "bonded_neighbours_Å": {"Si11": "B159 2.17, Si23 2.34, Si27 2.35, Sb12 2.66", "B159": "H163 1.20, H164 1.20, H162 1.21, Si11 2.17", "H162": "B159 1.21"}, "loewdin_charges_e": {"Si11": 0.31, "B159": -0.46, "H162": 0.04, "mean of all atoms": 0.04}, "moments_muB": {"cell": 1.0, "Si11": 0.29, "B159": 0.29}, "gap_eV": {"r²SCAN+rVV10": 0.7, "HSE06-D3(BJ)": 1.05}, "band_edges_from_the_vacuum_eV": {"r²SCAN+rVV10": {"highest_filled": -5.57, "lowest_empty": -4.87}, "HSE06-D3(BJ)": {"highest_filled": -5.81, "lowest_empty": -4.76}}, "dipole_e_Å": -0.08}, {"state": "the leaving gas", "is": "a molecule of BH₃", "stiff_vibrations_per_cm": [2559, 2691, 2692], "bonded_neighbours_Å": {"B160": "H166 1.19, H161 1.19, H165 1.19", "H161": "B160 1.19"}, "loewdin_charges_e": {"B160": 0.02, "H161": 0.06, "mean of all atoms": 0.05}, "homo_lumo_gap_eV": {"r²SCAN+rVV10": 6.27, "HSE06-D3(BJ)": 7.17}}]}, "structures": {"about": "Positions in Å of the reacting groups and the atoms that hold them, with the vacuum along +z. The slab is periodic in its plane, so two bonded atoms may be printed a cell apart. The minima and saddles are r²SCAN+rVV10's.", "the path's start": "Si11 8.37 7.69 14.94; Sb12 10.97 7.69 15.44; Si23 7.79 5.75 13.76; Si27 7.79 9.63 13.76; B159 7.47 7.68 18.11; B160 5.75 7.66 18.48; H161 6.80 7.67 19.25; H162 6.40 7.67 17.33; H163 8.03 8.72 18.01; H164 8.04 6.64 18.01; H165 5.18 8.70 18.59; H166 5.19 6.62 18.59", "the surface after the step": "Si11 8.37 7.69 14.93; Sb12 10.98 7.69 15.44; Si23 7.79 5.75 13.76; Si27 7.79 9.63 13.76; B159 7.32 7.70 16.84; H162 6.20 7.69 16.38; H163 7.77 8.75 17.24; H164 7.79 6.67 17.23"}, "notes_on_the_results": {"doubts": ["As the surface before the step was relaxed, Sb12–Si39 and Sb12–Si43 parted, so it may differ from its description."]}, "run_times": ["relaxations with the learned potential PET-MAD and D3(BJ) (158 atoms): 91 s on 8 vCPUs (AMD EPYC).", "search for the step's paths with the learned potential PET-MAD and D3(BJ) (166 atoms): 7,885 s on 16 vCPUs (AMD EPYC).", "r²SCAN+rVV10 relaxation in our DFT code, with the learned potential PET-MAD choosing the steps, 7 runs (158 to 162 atoms): 312 to 1,180 s each on 16 vCPUs (AMD EPYC, Intel Xeon).", "r²SCAN+rVV10 single point in our DFT code, with a search for lower electronic states, 9 runs (158 to 166 atoms): 178 to 713 s each on 16 vCPUs (AMD EPYC, Intel Xeon).", "r²SCAN+rVV10 relaxation of a molecule in our DFT code, with the learned potential PET-MAD choosing the steps, 2 runs (4 to 8 atoms): 18 to 29 s each on 8 vCPUs (AMD EPYC).", "r²SCAN+rVV10 single point of a molecule in our DFT code, with a search for lower electronic states, 2 runs (4 to 8 atoms): 19 to 30 s each on 8 vCPUs (AMD EPYC).", "r²SCAN+rVV10 search for saddles and their ends in our DFT code, with the learned potential PET-MAD choosing the steps (166 atoms): 6,105 s on 16 vCPUs (AMD EPYC).", "search for the lowest product with the learned potential PET-MAD and D3(BJ) (166 atoms): 406 s on 16 vCPUs (AMD EPYC).", "rev-vdW-DF2 single point of a molecule in our DFT code, with a search for lower electronic states, 2 runs (4 to 8 atoms): 9 to 17 s each on 8 vCPUs (AMD EPYC).", "RPBE single point of a molecule in our DFT code, with a search for lower electronic states, 2 runs (4 to 8 atoms): 6 to 11 s each on 8 vCPUs (AMD EPYC).", "HSE06-D3(BJ) single point of a molecule in our DFT code, with a search for lower electronic states, 2 runs (4 to 8 atoms): 13 to 15 s each on 8 vCPUs (AMD EPYC).", "rev-vdW-DF2 single point in our DFT code, with a search for lower electronic states (158 atoms): 101 s on 16 vCPUs (AMD EPYC).", "RPBE single point in our DFT code, with a search for lower electronic states (158 atoms): 80 s on 16 vCPUs (AMD EPYC).", "HSE06-D3(BJ) single point in our DFT code, with a search for lower electronic states (158 atoms): 26 s on one H200.", "rev-vdW-DF2 single points on 2 structures in our DFT code, with a search for lower electronic states (166 atoms): 241 s on 16 vCPUs (AMD EPYC).", "RPBE single points on 2 structures in our DFT code, with a search for lower electronic states (166 atoms): 373 s on 16 vCPUs (AMD EPYC).", "HSE06-D3(BJ) single points on 2 structures in our DFT code, with a search for lower electronic states (166 atoms): 48 s on one H200.", "r²SCAN+rVV10 force constants by finite differences in our DFT code, 3 runs (158 to 166 atoms): 1,267 to 2,665 s each on 16 vCPUs (AMD EPYC).", "r²SCAN+rVV10 force constants by finite differences in our DFT code, 2 runs (4 to 8 atoms): 63 to 83 s each on 8 vCPUs (AMD EPYC)."]}